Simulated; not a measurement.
{"formula": "LaIn(PO4)2", "space_group": "P-3", "property": "elastic stiffness", "method": {"name": "r²SCAN, from the stresses under strains of about 1% with the atoms relaxed, at 0 K", "program": "dft", "known_error": "In our tests of r²SCAN on semiconductors and insulators without moments, the bulk modulus was typically 6% from the measured one (167 crystals), and the shear modulus 4%, mostly too high (57)."}, "notes": ["The constants are the independent ones, in Voigt's notation, with x along a and y in the plane of a and b.", "The first three moduli are a polycrystal's, as Hill's means of Reuss's and Voigt's bounds, and they give the sound speeds and the Debye temperature. The hydrostatic bulk modulus is a single crystal's, in the limit of zero pressure. The minimum conductivity is Cahill's estimate of what vibrations alone would carry in the same solid fully disordered, at high temperature, and isn't the crystal's.", "An elastically stable crystal can still have unstable vibrations.", "The remaining notes are on the crystal's structure and ground state.", "The gap in r²SCAN is typically 20 to 30% too narrow, by our tests."], "caution": "Some of these results are doubtful; see the notes after them.", "values": {"bulk_modulus_GPa": 52.2, "shear_modulus_GPa": 42.4, "young_modulus_GPa": 100, "poisson_ratio": 0.18, "elastically_stable": true, "elastic_constants_GPa": {"C11": 85.4, "C12": -1.1, "C13": 54.6, "C33": 185, "C44": 55.8, "C14": 17.2, "C15": -5.1}, "density_g_per_cm3": 4.71, "hydrostatic_bulk_modulus_GPa": 40.8, "bulk_modulus_bounds_GPa": [40.8, 63.6], "shear_modulus_bounds_GPa": [37.3, 47.5], "universal_anisotropy_index": 1.9, "bulk_over_shear_modulus": 1.23, "young_moduli_along_x_y_z_GPa": [61.5, 61.5, 115], "linear_compressibilities_along_x_y_z_per_TPa": [13.5, 13.5, -2.58], "longitudinal_sound_speed_km_per_s": 4.8, "transverse_sound_speed_km_per_s": 3.0, "mean_sound_speed_km_per_s": 3.3, "debye_temperature_K": 418, "minimum_lattice_thermal_conductivity_W_per_m_K": 1.1}, "structure": {"cell": {"a": 5.008, "c": 7.201}, "sites": [["La", "1a", 0, 0, 0], ["In", "1b", 0, 0, 0.5], ["P", "2d", "1/3", "2/3", 0.2328], ["O", "2d", "1/3", "2/3", 0.0204], ["O", "6g", 0.0872, 0.3438, 0.2981]], "relaxed_in": "r²SCAN", "starting_structure": "a calculated one from the Alexandria database"}, "ground_state": {"method": "r²SCAN", "program": "dft", "energy_above_hull_meV_per_atom": 57, "magnetic_order": "none"}, "notes_on_the_results": {"notes": ["The crystal is so anisotropic that its polycrystal's bulk modulus, and what follows from that, is only a rough guide."]}, "run_times": {"this_property": ["r²SCAN relaxation in a fixed cell for the elastic constants, 5 runs (12 atoms, 150 k-points): from 6 s (2 steps) to 13 s (6 steps) on 16 vCPUs (AMD EPYC), summing to 56 s."]}}